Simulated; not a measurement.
{"formula": "Nb5Ge3", "space_group": "I4/mcm", "property": "surface energy and work function", "of": {"face": "(1 1 0)", "terminations": ["2 Ge, with 2 Nb at 1.06 Å beneath it as cut", "2 Nb, with Ge at 0.16 Å beneath it as cut"]}, "method": {"name": "r²SCAN on a slab", "program": "dft", "known_error": "In our r²SCAN tests, work functions were 0.2 eV too low on average and up to 0.7 (37 faces of 16 crystals), and five elements' mean surface energies within 21% of measurement; compounds' are untested."}, "notes": ["The surface stress is rough: in our test on one face of a metal, it went from 0.8 to 1.9 N/m with the mesh and the thickness.", "The cut breaks 32.4 Nb–Ge (2.70 to 2.71 Å) and 21.6 Nb–Nb (3.32 to 3.38 Å) bonds per nm², for the two new faces together.", "The slab's two sides differ, so its energy and stress are their means, and any pair of numbers is in the order of the terminations.", "The slab is bare and stoichiometric. A learned potential (PET-OMat) chose its cut and starting positions, from which r²SCAN relaxed it, with its middle held. A reconstruction may have been missed, and no other thickness was tried."], "caution": "The crystal's structure or ground state is in some doubt; see the notes after the results.", "structure": {"cell": {"a": 10.188, "c": 5.138}, "sites": [["Nb", "4b", 0, 0.5, 0.25], ["Nb", "16k", 0.0758, 0.2222, 0], ["Ge", "4a", 0, 0, 0.25], ["Ge", "8h", 0.1654, 0.6654, 0]], "relaxed_in": "r²SCAN", "starting_structure": "a calculated one from the Materials Project", "slab": {"atoms": 32, "thickness_A": 14.4, "surface_cell": {"a": 5.14, "b": 7.65, "gamma": 70.4}}}, "values": {"mean_surface_energy_J_per_m2": 2.31, "work_function_eV": [4.8, 3.82], "mean_tensile_surface_stress_averaged_over_directions_N_per_m": 2.9, "outer_atoms_move_out_from_slab_middle_A": [{"Ge": 0.0}, {"Nb": -0.15}]}, "ground_state": {"method": "r²SCAN", "program": "dft", "energy_above_hull_meV_per_atom": 13, "magnetic_order": "none"}, "notes_on_the_results": {"notes": ["Another cut of this face gives 2.21 J/m².", "The remaining notes are on the crystal's structure and ground state.", "The crystal lies 13 meV per atom above another structure of this formula, one from Alexandria in space group I4/mcm too but with its atoms arranged differently."]}, "run_times": {"this_property": ["The learned potential PET-OMat, first guess at the structure, which DFT may not use (16 atoms): 10 s on 4 vCPUs (AMD EPYC).", "The learned potential PET-OMat, screening and relaxations of candidate slabs, 3 runs (at most 112 atoms): from 67 s (1 face) to 2.5 min (12 faces) on 16 vCPUs (AMD EPYC), summing to 5.0 min.", "r²SCAN relaxation in a fixed cell, 4 runs (cell with vacuum): from 56 s (48 atoms, 25 k-points, 6 steps) to 1.8 min (64 atoms, 20 k-points, 6 steps) on 16 vCPUs (AMD EPYC), summing to 4.8 min.", "r²SCAN single point, 7 runs: from 44 s (16 atoms, 1,089 k-points) to 4.1 min (32 atoms, 432 k-points) on 16 vCPUs (AMD EPYC), summing to 11 min.", "r²SCAN single point (16 atoms, 960 k-points): 1.9 min on 4 vCPUs (AMD EPYC 9R45).", "Together these used 5.6 vCPU-hours.", "These runs were for 4 cuts of its faces together."]}}